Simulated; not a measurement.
{"subject": "Segregation of Ti in place of Si to the Σ11 (113)[1-10] symmetric tilt boundary of CoSi2 (fluorite)", "series": ["Guests in place of Si at the Σ11 (113)[1-10] symmetric tilt boundary of CoSi2 (fluorite), in which the guest changes", "Ti in place of Si at the grain boundaries of CoSi2 (fluorite), in which the boundary changes"], "method": "Plane-wave PAW r²SCAN, at a cutoff of 510 eV, with no spin–orbit coupling, zero-point energy or entropy. The periodic cell has 180 sites and one guest for every 0.94 nm² of the boundary, 8.4 Å from its images. Its size is fixed, and its second boundary, whose atoms are held, is 12.1 Å away. The learned potential PET-MAD proposed forms at the boundary from 94 starts. r²SCAN relaxed 10 of those forms, mostly the likeliest to be lowest. The perfect crystal, in a cell of 96 sites, was searched likewise. Throughout, the perfect crystal included, the guest replaces one Si atom. It may prefer another sort of site, which isn't compared here. A guest beside a vacancy wasn't tried, and a large one may lie lower there. Relaxations ran to 0.015 eV/Å, looser than the program's default, on 4 k-points with a Gaussian smearing of 0.25 eV. Each energy is a single point on 25 k-points, at a smearing of 0.15 eV, with a search for lower electronic states, extrapolated to no smearing. In those the program solves a few k-points and interpolates to the rest, which isn't its default, and the search's trials take a coarser mesh. The other cells' meshes are about as dense. The other methods are such single points on r²SCAN's lowest structures, scaled to their own volume of CoSi2: PBEsol (390 eV, lengths × 0.9993) and RPBE (390 eV, lengths × 1.0144). Neighbours are an element's atoms up to 1.25 times as far as its nearest. A Bader charge is left out where the program warned that the basins are ill-defined. A segregation energy is a form's energy less that of the guest's lowest form in the perfect crystal, so a negative one means that the boundary binds it. Whether the guest would dissolve or precipitate isn't tested.", "known_errors": "In our tests on 6 cases in conducting compounds, twice the area moved the lowest segregation energy by 0.03 eV on average (3% of the mean size, and at most 0.05 eV), and the change in the work of separation by 0.02 eV on average (2% of the mean size, and at most 0.03 eV). Harder searches on other potentials found a form over 0.05 eV lower, in the bulk or at the boundary, in 1 of 20 random cases, and on the faces in 1 of 20. The wider cells were of NiAl, RuAl and TiN, the searches were in those, ZrN and TaN, and neither had a silicide or an antisite. ", "lab_check": "Too few measurements could be compared to pass or fail our segregation energies in conducting compounds. Against the only one, a loosely measured free energy in NiAl, r²SCAN bound the guest too strongly, by 438% of the measured size.", "clean_boundary": {"method": "r²SCAN", "crystal": "fluorite", "sigma": 11, "disorientation_deg": 50.48, "energy_J_m2": 1.024, "excess_volume_A": 0.06, "work_of_separation_J_m2": 3.26, "roomiest_hole_radius_A": 2.29, "roomiest_hole_radius_in_the_bulk_A": 2.3, "repeat_in_coincidence_cells": 2, "found_by": "A search of 2,272 trials on interatomic potentials, ranked by the learned PET-MAD, varied the grains' slide, the boundary's number of atoms and its repeat, at the crystal's composition. r²SCAN relaxed the lowest candidates, and this is the lowest of those that ended soundly, or the simplest that ties with it."}, "in_the_perfect_crystal": [{"form": "in place of Si", "r²SCAN": {"site_without_the_guest": {"neighbours": "4 Co at a mean 2.30 Å and 6 Si at a mean 2.66 Å", "Voronoi_volume_A3": 13.5}, "guest_to_neighbours_A": {"Co": [2.34, 2.35, 2.35, 2.35], "Si": [2.69, 2.69, 2.69, 2.69, 2.69, 2.69]}, "guest_Voronoi_volume_A3": 14.1, "largest_move_of_the_host_A": 0.05, "guest_Bader_charge_e": 1.43, "guest_Hirshfeld_moment_muB": 0.0}, "PBEsol": {"guest_Hirshfeld_moment_muB": 0.0}, "RPBE": {"guest_Hirshfeld_moment_muB": 0.0}}], "at_the_boundary": [{"form": "in place of Si, 2.3 Å from the plane", "such_places_per_nm2": 2.13, "r²SCAN": {"site_without_the_guest": {"neighbours": "4 Co at a mean 2.37 Å and 6 Si at a mean 2.66 Å", "Voronoi_volume_A3": 13.8}, "guest_to_neighbours_A": {"Co": [2.35, 2.37, 2.4, 2.6], "Si": [2.6, 2.65, 2.67, 2.73, 2.73, 2.74]}, "guest_Voronoi_volume_A3": 14.4, "largest_move_of_the_host_A": 0.08, "guest_Bader_charge_e": 1.43, "guest_Hirshfeld_moment_muB": 0.0, "segregation_energy_eV": -0.61}, "PBEsol": {"guest_Hirshfeld_moment_muB": 0.0}, "RPBE": {"guest_Hirshfeld_moment_muB": 0.0}}, {"form": "in place of Si, 2.3 Å from the plane", "such_places_per_nm2": 2.13, "r²SCAN": {"site_without_the_guest": {"neighbours": "4 Co at a mean 2.38 Å and 6 Si at a mean 2.66 Å", "Voronoi_volume_A3": 13.8}, "guest_to_neighbours_A": {"Co": [2.35, 2.35, 2.37, 2.66], "Si": [2.6, 2.64, 2.64, 2.71, 2.73, 2.74]}, "guest_Voronoi_volume_A3": 14.4, "largest_move_of_the_host_A": 0.08, "guest_Bader_charge_e": 1.43, "guest_Hirshfeld_moment_muB": 0.0, "segregation_energy_eV": -0.55}}, {"form": "in place of Si, 1.4 Å from the plane", "such_places_per_nm2": 2.13, "r²SCAN": {"site_without_the_guest": {"neighbours": "4 Co at a mean 2.41 Å and 6 Si at a mean 2.69 Å", "Voronoi_volume_A3": 14.2}, "guest_to_neighbours_A": {"Co": [2.38, 2.45, 2.46, 2.54], "Si": [2.6, 2.64, 2.66, 2.68, 2.78, 2.97]}, "guest_Voronoi_volume_A3": 14.9, "largest_move_of_the_host_A": 0.08, "guest_Bader_charge_e": 1.42, "guest_Hirshfeld_moment_muB": 0.0, "segregation_energy_eV": -0.49}}, {"form": "in place of Si, 2.4 Å from the plane", "such_places_per_nm2": 2.13, "r²SCAN": {"site_without_the_guest": {"neighbours": "5 Co at a mean 2.36 Å and 6 Si at a mean 2.70 Å", "Voronoi_volume_A3": 13.1}, "guest_to_neighbours_A": {"Co": [2.3, 2.39, 2.42, 2.43, 2.59], "Si": [2.61, 2.69, 2.71, 2.72, 2.76, 2.81]}, "guest_Voronoi_volume_A3": 13.7, "largest_move_of_the_host_A": 0.12, "guest_Bader_charge_e": 1.42, "guest_Hirshfeld_moment_muB": 0.0, "segregation_energy_eV": -0.49}}, {"form": "in place of Si, 1.5 Å from the plane", "such_places_per_nm2": 2.13, "r²SCAN": {"site_without_the_guest": {"neighbours": "4 Co at a mean 2.42 Å and 6 Si at a mean 2.67 Å", "Voronoi_volume_A3": 14.2}, "guest_to_neighbours_A": {"Co": [2.39, 2.45, 2.49, 2.54], "Si": [2.58, 2.6, 2.63, 2.67, 2.78, 2.96]}, "guest_Voronoi_volume_A3": 14.8, "largest_move_of_the_host_A": 0.09, "guest_Hirshfeld_moment_muB": 0.0, "segregation_energy_eV": -0.36}}, {"form": "in place of Si, 1.5 Å from the plane", "such_places_per_nm2": 2.13, "r²SCAN": {"site_without_the_guest": {"neighbours": "4 Co at a mean 2.38 Å and 6 Si at a mean 2.69 Å", "Voronoi_volume_A3": 13.7}, "guest_to_neighbours_A": {"Co": [2.36, 2.41, 2.43, 2.56], "Si": [2.6, 2.62, 2.67, 2.67, 2.92, 2.97]}, "guest_Voronoi_volume_A3": 14.4, "largest_move_of_the_host_A": 0.17, "guest_Bader_charge_e": 1.42, "guest_Hirshfeld_moment_muB": 0.01, "segregation_energy_eV": -0.31}}, {"form": "off its site, 2.6 Å from the plane, with one Si site (the tightest) left empty 1.7 Å away", "such_places_per_nm2": 2.13, "r²SCAN": {"site_without_the_guest": {"neighbours": "4 Co at a mean 2.34 Å and 6 Si at a mean 2.54 Å", "Voronoi_volume_A3": 12.1}, "guest_off_that_site_A": 1.68, "guest_to_neighbours_A": {"Si": [2.45, 2.47, 2.49, 2.52, 2.54, 2.59, 2.62], "Co": [2.47, 2.56, 2.66, 2.72, 2.87, 2.95]}, "guest_Voronoi_volume_A3": 12.5, "largest_move_of_the_host_A": 0.28, "guest_Bader_charge_e": 1.31, "guest_Hirshfeld_moment_muB": 0.02, "segregation_energy_eV": -0.29}}, {"form": "in place of Si, on the plane (the roomiest site)", "such_places_per_nm2": 2.13, "r²SCAN": {"site_without_the_guest": {"neighbours": "4 Co at a mean 2.33 Å and 6 Si at a mean 2.74 Å", "Voronoi_volume_A3": 14.8}, "guest_to_neighbours_A": {"Co": [2.4, 2.4, 2.46, 2.46], "Si": [2.65, 2.7, 2.71, 2.75, 2.76, 2.79]}, "guest_Voronoi_volume_A3": 15.5, "largest_move_of_the_host_A": 0.12, "guest_Hirshfeld_moment_muB": 0.0, "segregation_energy_eV": 0.0}}], "lowest_form": {"segregation_energy_eV": {"r²SCAN": -0.61, "PBEsol": -0.52, "RPBE": -0.51}, "agreement": "The methods agree on the sign. In r²SCAN, PBEsol and RPBE the boundary binds the guest. They span 0.10 eV, or 16% of the largest."}, "cohesion": {"method": "The cell is parted at the weakest cut that was found for the clean boundary (others may be as weak) by 13 Å of vacuum, with a dipole correction, and relaxed. The change in the work of separation is the guest's energy on the faces less that in its lowest form at the boundary (Rice and Wang's measure), so a positive one strengthens it and a negative one embrittles it. This is ideal brittle parting, with no plasticity, and it matters only as far as the guest gathers there. r²SCAN relaxed 4 of the potential's forms on the faces.", "lab_check": "Too few measurements could be compared to pass or fail our changes to cohesion in conducting compounds. r²SCAN had the right sign for 0 of 2 guests that mechanical tests find to strengthen NiAl's boundaries, or for 2 of 2 with the guest left where the cut finds it. No other compound was checked.", "doubts": ["Some of these results are doubtful; see the notes after them."], "with_the_guest_in_its_lowest_form_on_or_just_under_either_face": {"form": "0.8 Å beneath the outermost plane of a face that ends in Co and Si, though open to the vacuum, with one Si site left empty 2.1 Å away", "r²SCAN": {"site_without_the_guest": {"neighbours": "2 Co at a mean 2.34 Å and 3 Si at a mean 2.51 Å"}, "guest_off_that_site_A": 2.14, "guest_to_neighbours_A": {"Si": [2.51, 2.51, 2.52, 2.52, 2.58], "Co": [2.63, 2.67, 2.68, 2.73]}, "largest_move_of_the_host_A": 0.46, "guest_Bader_charge_e": 1.33, "guest_Hirshfeld_moment_muB": 0.09, "change_in_work_function_eV": -0.41}, "PBEsol": {"guest_Hirshfeld_moment_muB": 0.0}, "RPBE": {"guest_Hirshfeld_moment_muB": 0.0}, "at_this_coverage": {"r²SCAN": {"J_m2": -0.07, "percent_of_the_clean_work": -2.3}}}, "with_the_guest_left_where_that_cut_finds_it": {"form": "in place of Si, 1.9 Å beneath the outermost plane of a face that ends in Co and Si, though open to the vacuum", "r²SCAN": {"site_without_the_guest": {"neighbours": "3 Co at a mean 2.29 Å and 5 Si at a mean 2.69 Å"}, "guest_to_neighbours_A": {"Co": [2.41, 2.43, 2.49], "Si": [2.7, 2.73, 2.74, 2.75, 2.92]}, "largest_move_of_the_host_A": 0.57, "guest_Bader_charge_e": 1.42, "guest_Hirshfeld_moment_muB": 0.0, "change_in_work_function_eV": -0.11, "segregation_energy_eV": -0.41}, "PBEsol": {"guest_Hirshfeld_moment_muB": 0.0}, "RPBE": {"guest_Hirshfeld_moment_muB": 0.0}, "change_in_work_of_separation_eV_per_guest": {"r²SCAN": 0.2, "PBEsol": 0.23, "RPBE": 0.27}, "at_this_coverage": {"r²SCAN": {"J_m2": 0.03, "percent_of_the_clean_work": 1.0}}, "agreement": "The methods agree on the sign. In r²SCAN, PBEsol and RPBE it raises the work of this parting, which isn't the easiest. They span 0.07 eV, or 26% of the largest."}, "notes_on_the_results": {"doubts": ["In r²SCAN, on the faces, the cell without the guest is magnetic, which may be an artefact.", "So its faces are metastable, and the value of a guest that disturbs them is unsure by up to about 0.6 eV."]}}, "structure": {"about": "The lowest form at the boundary, relaxed in r²SCAN, in Å, from the guest outwards. The boundary is normal to z.", "cell": [[9.397, 6.233, 0.0], [-5.638, 6.233, 0.0], [0.0, 0.0, 24.167]], "atoms": "Ti 0.00 0.00 0.00; Co 1.91 0.60 1.22; Co -1.92 0.59 1.26; Co 0.00 -2.39 -0.21; Si -0.08 -1.27 -2.26; Co -0.05 1.13 -2.34; Si -1.93 1.65 -0.78; Si 1.95 1.59 -0.90; Si -1.87 -1.70 1.04; Si 1.88 -1.70 1.02; Si 0.00 1.14 2.49; Si 0.00 3.19 -1.10; Si 1.90 -2.95 -1.15; Si -1.89 -3.01 -1.11; Si -3.77 0.00 0.05; Si 3.77 0.01 0.05; Si 1.89 -0.52 3.31; Si -1.88 -0.53 3.32; Si 1.89 2.83 1.81; Si -1.88 2.84 1.81; Si 0.00 -3.41 1.83; Co -1.88 -0.45 -3.58; Co 1.88 3.92 -0.22; Co -3.76 -2.27 -0.20; Co 3.78 -2.26 -0.20; Si -3.64 -1.21 -2.22; Co 0.00 0.04 4.52; Si 1.90 1.70 -3.75; Co 1.87 -2.82 3.02; Co -3.70 1.18 -2.36; Co 0.00 3.40 3.02; Co -1.88 -2.84 3.02; Si 3.89 -1.20 -2.21; Si 0.02 4.53 1.04; Si 0.08 0.14 -4.65; Co 3.85 1.19 -2.35; Si -1.90 1.83 -3.85; Si 3.78 1.16 2.49; Si -3.79 1.16 2.50; Si 0.00 3.33 -3.37; Si 1.88 -2.75 -3.38; Si 0.00 -2.26 4.20; Si 0.01 -4.69 -0.90; Si -1.87 -2.90 -3.38; Co -0.02 -2.18 -4.34; Si 3.78 3.30 -1.16; Si -3.75 -3.40 1.80; Si -0.01 2.29 5.01; Si 1.75 4.99 -2.22; Co -5.65 0.58 1.20; Co 5.66 0.58 1.23; Co 3.77 0.05 4.49; Co -3.77 0.05 4.49; Si 0.01 -4.54 -3.74; Co 3.77 3.41 3.01; Si 5.63 1.63 -0.77; Co -1.95 -5.11 -2.30; Si 3.69 0.16 -4.65; Si -1.87 -5.10 2.51; Si -5.65 -1.70 1.03; Si -3.83 0.16 -4.66; Si -1.88 0.60 5.71; Si 1.89 0.60 5.71; Si -3.75 -2.26 4.19; Si 3.76 -2.26 4.19; Si 1.89 3.97 4.20; Co -3.72 -2.12 -4.34; Si 1.88 -1.57 -5.60; Co 3.79 -2.12 -4.34; Si 3.77 3.49 -3.39; Co -1.88 0.71 -5.83; Co 1.88 0.72 -5.84; Si -1.87 -1.60 -5.67; Co 1.86 4.06 -4.33; Si 1.88 6.22 0.02; Si -5.64 -0.53 3.30; Si 5.65 -0.53 3.31; Si 0.01 -1.10 6.49; Si -1.89 -3.94 5.01; Si -3.75 2.29 5.01; Si 3.77 2.29 5.00; Co 5.64 -0.46 -3.57; Si 5.63 1.83 -3.85; Co 0.00 -3.39 6.26; Co 1.88 2.83 6.26; Co -1.87 2.85 6.26; Si 0.00 -3.27 -6.39; Si 0.00 1.27 -7.09; Si 1.88 2.96 -6.38; Si -1.87 2.96 -6.38; Si 0.01 4.63 -5.66; Si 3.75 -1.07 6.43; Si -3.77 -1.07 6.44; Si -1.80 -6.10 -4.64; Co -1.87 -6.20 4.53; Co -1.91 -0.55 7.75; Co 1.91 -0.49 7.77; Si -5.63 0.60 5.72; Si 5.64 0.60 5.71; Co -3.76 -3.39 6.26; Si -3.75 -3.27 -6.38; Si -5.64 -1.56 -5.60; Si -3.75 1.28 -7.08; Si 3.77 1.28 -7.08; Si 1.88 -0.40 -7.90; Si -1.88 -0.41 -7.91; Co 5.64 0.71 -5.83; Co -5.64 0.72 -5.84; Si -1.81 -2.83 7.43; Si 1.80 -2.81 7.45; Si 0.08 3.40 7.44; Co 1.88 -2.70 -7.57; Co -1.88 -2.72 -7.61; Co 0.00 3.52 -7.61; Si 1.89 5.12 6.50; Si -1.85 1.73 8.24; Si 0.00 0.07 8.71; Si 1.87 1.87 8.36; Si -1.89 -4.96 -7.09; Si 3.68 3.42 7.45; Si 0.01 -2.14 -8.79; Co 0.00 0.17 -9.08; Co 3.76 3.53 -7.57; Si -0.01 -4.36 8.36; Si -3.76 0.24 8.71; Si 3.76 0.24 8.71; Co 3.76 -2.23 8.52; Co -3.76 -2.23 8.52; Co 5.61 -0.55 7.75; Co -5.61 -0.50 7.77; Si -5.64 -0.40 -7.90; Si 5.64 -0.41 -7.91; Si 3.76 -2.13 -8.78; Si -3.76 -2.13 -8.78; Co 3.76 0.18 -9.07; Co -3.76 0.18 -9.07; Si 1.89 4.10 -8.79; Si 0.01 2.42 -9.61; Co -0.07 2.37 9.76; Si 5.66 1.73 8.24; Si 2.01 -1.43 9.87; Si -2.00 -1.46 9.87; Si 1.88 0.74 -10.28; Si -1.88 0.73 -10.28; Si -1.87 -3.81 -9.62; Si 3.75 2.43 -9.59; Si -3.76 2.43 -9.59; Co -1.95 -3.86 9.76; Co -3.70 2.43 9.81; Co 3.82 2.43 9.81; Si -1.88 -6.16 8.71; Si -0.01 0.26 10.94; Si -0.12 4.77 9.87; Co -1.88 -6.06 -9.08; Si 0.01 -0.97 -11.06; Co 0.01 -3.25 -10.88; Si -5.51 -1.43 9.87; Co -1.88 2.99 -10.85; Co 1.89 2.98 -10.88; Si 1.87 1.99 11.22; Si -3.74 0.33 10.97; Si 3.77 0.33 10.97; Si -1.87 1.93 11.32; Si 3.75 -0.97 -11.04; Si -3.77 -0.97 -11.04; Si -5.63 0.74 -10.28; Si 5.64 0.73 -10.29; Co -3.76 -3.24 -10.85; Si -0.01 -4.25 11.22; Co 1.89 -0.35 11.87; Co -1.89 -0.41 11.89; Si 1.89 5.26 -11.06; Si 1.88 -2.66 -12.05; Si -1.87 -2.69 -12.04; Si 0.01 3.54 -12.04; Si -1.89 -5.97 10.94; Si 5.65 1.93 11.32; Si 3.76 3.57 -12.05; Co -5.63 -0.35 11.87; Co 5.63 -0.41 11.89"}, "run_times": ["relaxations with the learned potential PET-MAD, which propose the guest's sites, 3 runs (96 to 180 atoms): 52 to 531 s each on 16 vCPUs (AMD EPYC, Intel Xeon).", "r²SCAN relaxation, 15 runs (96 to 180 atoms): 70 to 489 s each on 8 vCPUs (AMD EPYC, Intel Xeon).", "r²SCAN single point, with a search for lower electronic states, in the DFT code, 2 runs (96 atoms): 477 to 565 s each on 8 vCPUs (AMD EPYC).", "PBEsol stresses of the perfect crystal, for its lattice, in the DFT code (3 atoms): 6 s on 16 vCPUs (AMD EPYC).", "PBEsol single point, with a search for lower electronic states, in the DFT code, 2 runs (96 atoms): 176 to 286 s each on 8 vCPUs (AMD EPYC, Intel Xeon).", "RPBE stresses of the perfect crystal, for its lattice, in the DFT code (3 atoms): 6 s on 16 vCPUs (AMD EPYC).", "RPBE single point, with a search for lower electronic states, in the DFT code, 2 runs (96 atoms): 163 to 330 s each on 8 vCPUs (AMD EPYC, Intel Xeon).", "r²SCAN single point, with a search for lower electronic states, in the DFT code, 12 runs (180 atoms): 56 to 211 s each on one H200.", "r²SCAN single point, with a search for lower electronic states, in the DFT code (180 atoms): 88 s on one H100.", "PBEsol single point, with a search for lower electronic states, in the DFT code, 3 runs (180 atoms): 29 to 51 s each on one H100.", "PBEsol single point, with a search for lower electronic states, in the DFT code, 2 runs (180 atoms): 21 to 32 s each on one H200.", "RPBE single point, with a search for lower electronic states, in the DFT code, 3 runs (180 atoms): 30 to 66 s each on one H100.", "RPBE single point, with a search for lower electronic states, in the DFT code, 2 runs (180 atoms): 23 to 54 s each on one H200.", "r²SCAN relaxation, 2 runs (180 atoms): 28 to 50 s each on one H100.", "r²SCAN relaxation, 7 runs (180 atoms): 512 to 3,631 s each on 16 vCPUs (AMD EPYC, Intel Xeon).", "r²SCAN relaxation (180 atoms): 16 s on one H200.", "r²SCAN single point, with a search for lower electronic states, in the DFT code, 4 runs (180 atoms): 1,637 to 4,490 s each on 32 vCPUs (Intel Xeon)."]}